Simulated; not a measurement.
{"formula": "Ba2AgO2Br", "space_group": "R-3m", "property": "refractive index and optical absorption", "method": {"name": "r²SCAN+rVV10 by independent particles, moved to HSE06's gap, without excitons, local fields, phonons or spin–orbit coupling", "program": "dft", "known_error": "In our tests on 54 crystals with direct gaps over 1.2 eV, it missed the refractive index measured below the gap by 3% on average, while Abbe numbers were about a quarter too high, and absorption near the edge was often only half the measured."}, "notes": ["The onsets share the error of HSE06's gap. In our tests on 80 compounds of Cu or Ag, HSE06 missed the measured gap by 0.35 eV on average, and was usually too narrow.", "Coordinates of k are in the reciprocal axes of the conventional cell.", "The remaining notes are on the crystal's structure and ground state.", "r²SCAN+rVV10 puts Cu's and Ag's filled d levels too high, so such a compound's gap is typically 0.8 to 1.5 eV too narrow, and can close."], "structure": {"cell": {"a": 4.253, "c": 30.577}, "sites": [["Ag", "3a", 0, 0, 0], ["Ba", "6c", 0, 0, 0.2447], ["O", "6c", 0, 0, 0.066], ["Br", "3b", 0, 0, 0.5]], "relaxed_in": "r²SCAN+rVV10", "starting_structure": "a calculated one, made by putting other elements into a structure from the Materials Project or the Crystallography Open Database and relaxing it with the learned potential PET-OMat"}, "values": {"refractive_index_at_long_wavelengths": 1.9, "electronic_permittivity": 3.6, "refractive_index_at_589_nm": 1.95, "refractive_index_at_589_nm_by_polarisation": {"across c": 1.96, "along c": 1.93}, "birefringence_at_long_wavelengths": 0.024, "birefringence_at_589_nm": 0.034, "abbe_number": 22, "onset_of_direct_absorption_at_1_per_μm_eV": 4.1, "onset_above_band_gap_eV": 0.13, "onset_of_direct_absorption_at_10_per_μm_eV": 4.23, "direct_absorption_at_589_nm_per_μm": 0, "efficiency_of_an_ideal_solar_cell_0.5_μm_thick_by_direct_absorption_percent": 0.0}, "ground_state": {"method": "r²SCAN+rVV10", "program": "dft", "energy_above_hull_meV_per_atom": 27, "magnetic_order": "none"}, "notes_on_the_results": {"notes": ["Every transition is moved up by 1.02 eV, which makes the least direct gap 4.00 eV, as in HSE06. The band gap in HSE06 is 3.97 eV, and without phonons nothing is absorbed between the two.", "The transition across r²SCAN+rVV10's least direct gap, at the zone-boundary point k = (0.5, 0, 0.5), is weak: its Kane energy 2|p|²/m is 0.06 eV, as a mean over polarisations (0.09 across c and 0.00 along c). The first transition at that point whose mean Kane energy is 1 eV or more lies 0.72 eV higher.", "The polarisations' onsets lie close together: their spread, from where one reaches 1 per μm to where all do, is 0.08 eV.", "Up to 11 eV, the mean ε₂, smoothed by 0.1 eV, has peaks of 4.1 at 5.0 eV, 3.8 at 6.2 eV, 4.7 at 8.0 eV and 4.4 at 9.5 eV."]}, "run_times": {"this_property": ["HSE06 single point with band energies (6 atoms, 64 k-points, bands at 3 k-points): 7 s on 16 vCPUs (Intel Xeon 6975P-C).", "r²SCAN+rVV10 single point with independent-particle optics (6 atoms, 121 k-points, 69 bands, k·p interpolation between the k-points): 13 s on 4 vCPUs (AMD EPYC).", "r²SCAN+rVV10 single point with independent-particle optics (6 atoms, 121 k-points, 1 k-point for the optics, 24 empty bands): 8 s on 4 vCPUs (AMD EPYC).", "Together these used 3.3 vCPU-minutes."]}}